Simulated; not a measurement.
{"formula": "K2PbNi(NO2)6", "space_group": "Fm-3", "property": "surface energy and band edges", "of": {"face": "(1 1 0)", "termination": "O, with 2 O at 0.75 Å, 2 N at 1.21 Å, O at 1.51 Å and 2 O at 1.93 Å beneath it as cut"}, "method": {"name": "r²SCAN+U (U = 2.4 eV on Ni) on a slab, with HSE06 for the band edges that are marked so", "program": "dft", "known_error": "Magnets with a gap are untested, and on ten faces of other crystals ionisation energies were on average 0.8 eV too low in r²SCAN and 0.4 eV off in HSE06, and up to 1.7 and 1.1 too low. No slab in those tests had a U."}, "notes": ["The slab was started in the crystal's magnetic order, and no other was tried at the face.", "The band edges are the crystal's own, and leave out the face's states in the gap.", "The moments are sizes, for each element's outermost atoms, however deep those lie. Each is within a sphere whose radius is about 0.4 of its atom's shortest bond, so a change in that bond at the face changes the value by that alone.", "The cut isn't flat, but goes round some atoms.", "The cut breaks 15.2 K–O (3.08 Å) and 10.1 Pb–O (2.77 Å) bonds per nm², for the two new faces together.", "With a U, the d or f electrons at a face may have several states, and no other was sought.", "The slab is bare and stoichiometric. A learned potential (PET-OMat) chose its cut and starting positions, from which r²SCAN+U relaxed it, with its middle held. A reconstruction may have been missed.", "The remaining notes are on the crystal's structure and ground state.", "In our tests on oxides of divalent Mn or Ni, the gap in r²SCAN with a U was mostly too narrow, by up to 1.8 eV.", "r²SCAN+U can choose the wrong magnetic order, or give one to a crystal that really has none."], "caution": "The crystal's structure or ground state is in some doubt; see the notes after the results.", "structure": {"cell": {"a": 10.564}, "sites": [["K", "8c", 0.25, 0.25, 0.25], ["Pb", "4a", 0, 0, 0], ["Ni", "4b", 0.5, 0.5, 0.5], ["N", "24e", 0.303, 0, 0], ["O", "48h", 0, 0.1009, 0.2422]], "relaxed_in": "r²SCAN+U (U = 2.4 eV on Ni)", "starting_structure": "a measured one from the Crystallography Open Database", "slab": {"atoms": 110, "thickness_A": 18.7, "surface_cell": {"a": 7.47, "b": 10.56, "gamma": 90.0}}}, "values": {"surface_energy_J_per_m2": 0.42, "ionisation_energy_eV": 6.82, "electron_affinity_eV": 4.93, "ionisation_energy_hse06_eV": 7.6, "electron_affinity_hse06_eV": 4.36, "gap_at_face_eV": 0.49, "filled_surface_states_above_valence_top_eV": 1.17, "empty_surface_states_below_conduction_bottom_eV": 0.23, "tensile_surface_stress_averaged_over_directions_N_per_m": -0.1, "outer_atoms_move_out_from_slab_middle_A": {"O": -0.05}, "moment_within_spheres_of_topmost_atoms_μB": {"Ni": 1.56}, "their_moment_within_spheres_in_the_crystal_μB": {"Ni": 1.59}}, "ground_state": {"method": "r²SCAN+U", "program": "dft", "energy_above_hull_meV_per_atom": 112, "magnetic_order": "ferromagnetic", "kind_of_order_is_decided_in_this_method": false}, "notes_on_the_results": {"notes": ["The values leave out spin–orbit coupling, which takes the crystal's gap from 1.89 to 1.87 eV, and can move both band edges.", "The remaining notes are on the crystal's structure and ground state.", "The magnetic order is undecided, since the lowest states are too close to rank with confidence. The spins lie 7.5 Å or more apart and hardly couple, so they would be paramagnetic at all but the lowest temperatures.", "The gap depends on the order: in r²SCAN+U and on the same k-points, another state, with opposed spins and no net moment, has a gap that is 0.23 eV wider."]}, "run_times": {"this_property": ["The learned potential PET-OMat, first guess at the structure, which DFT may not use (22 atoms): 10 s on 4 vCPUs (AMD EPYC).", "The learned potential PET-OMat, screening and relaxations of candidate slabs, 4 runs: from 2.9 min (at most 96 atoms, 1 face) to 8.7 min (at most 200 atoms, 5 faces) on 16 vCPUs (AMD EPYC), summing to 23 min.", "r²SCAN+U relaxation in a fixed cell, 6 runs (spin-polarised, cell with vacuum): from 61 s (66 atoms, 9 k-points, 5 steps) to 4.4 min (110 atoms, 9 k-points, 8 steps) on 16 vCPUs, summing to 14 min.", "r²SCAN+U single point, 9 runs (spin-polarised): from 28 s (44 atoms, 4 k-points, cell with vacuum) to 5.2 min (132 atoms, 12 k-points, cell with vacuum) on 16 vCPUs (Intel Xeon), summing to 16 min.", "r²SCAN+U single point, 2 runs (22 atoms, spin-polarised): 26 s (45 k-points) and 63 s (108 k-points) on 4 vCPUs (Intel Xeon).", "r²SCAN+U single point with band energies, 3 runs (spin-polarised, cell with vacuum): from 1.8 min (66 atoms, 9 k-points, bands at 20 k-points) to 4.4 min (132 atoms, 12 k-points, bands at 17 k-points) on 16 vCPUs, summing to 10 min.", "r²SCAN+U single point with band energies (22 atoms, 3×3×3 k-mesh, bands at 1 k-point, spin-polarised): 11 s on 4 vCPUs (Intel Xeon).", "HSE06 single point with band energies (22 atoms, 3×3×3 k-mesh, bands at 1 k-point, spin-polarised): 15 s on 16 vCPUs (AMD EPYC).", "HSE06 single point with band energies (22 atoms, 3×3×3 k-mesh, bands at 1 k-point, spin-polarised): 41 s on 16 vCPUs (AMD EPYC).", "HSE06 single point, 2 runs (spin-polarised, cell with vacuum): 2.5 min (44 atoms, 4 k-points) and 12 min (66 atoms, 6 k-points) on 16 vCPUs (Intel Xeon).", "Together these used 21 vCPU-hours.", "These runs were for 3 cuts of its faces together."]}}